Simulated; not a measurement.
{"formula": "Y3CoSn2", "space_group": "Pnma", "property": "Bader charges", "method": {"name": "r²SCAN, with Bader's analysis of the density", "program": "our DFT code", "known_error": "In our tests on over 100 crystals, our DFT code's and VASP's mean charges of an element differed by 0.01 e in the median, and by about 0.3 e at most, in perchlorates, where our DFT code's match a calculation with all the electrons."}, "notes": ["Sites are numbered by element in the order of the structure's list, and are given only where an element's atoms differ by 0.05 e or more.", "A Bader charge is not an oxidation state: in a salt it's usually smaller, and in an alloy it also counts how the atoms share the space.", "Our own script averages the atoms' charges, and gives any maximum of the density on a bond between two like atoms of a non-metal or metalloid to those atoms.", "Electrons between the atoms, as in an electride, count as an atom's unless the density has a maximum there.", "The values leave out spin–orbit coupling.", "The remaining notes are on the crystal's structure and ground state.", "r²SCAN puts the magnetic metals Cr, Fe and Co too low in energy beside many of their compounds, so one that has been made can seem unstable, most of all where that element is among its competing phases.", "r²SCAN can give a metal moments that are too large, or that the real one lacks, and can choose the wrong order."], "structure": {"cell": {"a": 12.101, "b": 4.422, "c": 11.447}, "sites": [["Y", "4c", 0.0516, 0.25, 0.1339], ["Y", "4c", 0.2334, 0.25, 0.7974], ["Y", "4c", 0.373, 0.25, 0.0588], ["Co", "4c", 0.1271, 0.25, 0.3774], ["Sn", "4c", 0.3123, 0.25, 0.4996], ["Sn", "4c", 0.4923, 0.25, 0.8187]], "relaxed_in": "r²SCAN", "starting_structure": "a calculated one from the Alexandria database"}, "values": {"mean_charges_e": {"Y": 1.53, "Co": -1.0, "Sn": -1.8}, "charges_of_unlike_sites_e": {"Y1": 1.58, "Y2": 1.5, "Y3": 1.52, "Sn1": -1.92, "Sn2": -1.67}, "mean_basin_volumes_Å3": {"Y": 18.3, "Co": 21.5, "Sn": 38.4}}, "ground_state": {"method": "r²SCAN", "program": "our DFT code", "energy_above_hull_meV_per_atom": 71, "magnetic_order": "ferrimagnetic"}, "run_times": {"this_property": ["Our DFT code, r²SCAN single point with Bader charges (24 atoms, 160 k-points, spin-polarised): 5.0 min on 16 vCPUs (Intel Xeon)."]}}